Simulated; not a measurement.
{"formula": "Ba4Nd2Cd3Se10", "space_group": "Cmc2_1", "property": "refractive index and optical absorption", "method": {"name": "r²SCAN+rVV10 by independent particles, moved to HSE06's gap, without excitons, local fields, phonons or spin–orbit coupling", "program": "our DFT code", "known_error": "We have no test with 4f electrons held in the core, and in our tests on 54 other crystals with direct gaps over 1.2 eV, it missed the refractive index measured below the gap by 3% on average."}, "notes": ["The 4f electrons of Nd are held in the core, so every transition from or to them is missing, and the real crystal can absorb light below these onsets.", "The onsets share the error of HSE06's gap. In our tests on six semiconductors with 4f electrons in the core, HSE06's gap was narrower than the measured one, mostly an edge of absorption, by 0.35 eV on average and by up to 0.6.", "Coordinates of k are in the reciprocal axes of the conventional cell.", "The remaining notes are on the crystal's structure and ground state.", "Nd is calculated as trivalent, with its 4f electrons held in the core, so their moment and levels are left out. Its PAW file is pslibrary's, regenerated with an added f projector that was set by agreement with VASP.", "The gap in r²SCAN+rVV10 is typically 20 to 30% too narrow, by our tests."], "values": {"refractive_index_at_long_wavelengths": 2.48, "electronic_permittivity": 6.16, "refractive_index_at_589_nm": 2.69, "refractive_index_at_589_nm_by_polarisation": {"along a": 2.72, "along b": 2.66, "along c": 2.69}, "birefringence_at_long_wavelengths": 0.045, "birefringence_at_589_nm": 0.064, "abbe_number": null, "onset_of_direct_absorption_at_1_per_μm_eV": 2.47, "onset_above_band_gap_eV": 0.28, "onset_of_direct_absorption_at_10_per_μm_eV": 3.2, "direct_absorption_at_589_nm_per_μm": 0, "efficiency_of_an_ideal_solar_cell_0.5_μm_thick_by_direct_absorption_percent": 11.2}, "structure": {"cell": {"a": 4.359, "b": 18.83, "c": 27.627}, "sites": [["Ba", "4a", 0, 0.0754, 0], ["Ba", "4a", 0, 0.0949, 0.181], ["Ba", "4a", 0, 0.3353, 0.2355], ["Ba", "4a", 0, 0.3337, 0.9509], ["Nd", "4a", 0, 0.0037, 0.3416], ["Nd", "4a", 0, 0.4163, 0.0962], ["Cd", "4a", 0, 0.2845, 0.5734], ["Cd", "4a", 0, 0.3417, 0.8029], ["Cd", "4a", 0, 0.3503, 0.3875], ["Se", "4a", 0, 0.0793, 0.6676], ["Se", "4a", 0, 0.0938, 0.5232], ["Se", "4a", 0, 0.1556, 0.8328], ["Se", "4a", 0, 0.1596, 0.3597], ["Se", "4a", 0, 0.2606, 0.1123], ["Se", "4a", 0, 0.2886, 0.7185], ["Se", "4a", 0, 0.2932, 0.4741], ["Se", "4a", 0, 0.4281, 0.5898], ["Se", "4a", 0, 0.4835, 0.7709], ["Se", "4a", 0, 0.4907, 0.4164]], "relaxed_in": "r²SCAN+rVV10", "starting_structure": "a calculated one from the Materials Project"}, "ground_state": {"method": "r²SCAN+rVV10", "program": "our DFT code", "energy_above_hull_meV_per_atom": 6, "magnetic_order_without_4f_moments": "none"}, "notes_on_the_results": {"notes": ["Every transition is moved up by 0.44 eV, which makes the least direct gap 2.30 eV, as in HSE06. The band gap in HSE06 is 2.19 eV, and without phonons nothing is absorbed between the two.", "The transition across r²SCAN+rVV10's least direct gap, at the zone-boundary point k = (0, 1, 0), is weak: its Kane energy 2|p|²/m is 0.02 eV, as a mean over polarisations (0.00 along a, 0.00 along b and 0.05 along c). The first transition at that point whose mean Kane energy is 1 eV or more lies 0.91 eV higher.", "Some polarisation reaches 1 per μm at 2.44 eV, and at 2.58 eV all of them do, a spread of 0.14 eV. By axis, it is first reached at 2.47 eV along a, 2.44 eV along b and 2.58 eV along c.", "Up to 9 eV, the mean ε₂, smoothed by 0.1 eV, has a peak of 9.2 at 6.4 eV.", "The mean index rises by 0.2483 from 656 to 486 nm, for an Abbe number of 6.8, which doesn't count, since the crystal absorbs at or near those wavelengths.", "Sunlight (AM1.5G) offers 10.8 mA/cm² above the band gap of 2.19 eV, of which a film 500 nm thick on a mirror, with no reflection at its front, absorbs 6.5 by direct transitions. With only the radiative loss of a perfect absorber with that gap, a film's efficiency would be 11.2%."]}, "run_times": {"this_property": ["Our DFT code, HSE06 single point (38 atoms, 12 k-points): 12 min on 32 vCPUs (Intel Xeon).", "Our DFT code, r²SCAN+rVV10 single point with independent-particle optics (38 atoms, 20 k-points, 540 bands, k·p interpolation between the k-points): 5.2 min on 16 vCPUs (Intel Xeon).", "Our DFT code, r²SCAN+rVV10 single point with independent-particle optics (38 atoms, 20 k-points, 1 k-point for the optics, 131 empty bands): 3.4 min on 16 vCPUs (Intel Xeon).", "Together these used 8.9 vCPU-hours."]}}